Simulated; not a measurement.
{"material": "amorphous SiO₂/largely crystalline HfO₂ with an oxide layer of 50% Be and 50% Nb, at 10.9×10¹⁴ cations/cm²", "family": "thinner and thicker dipole layers between amorphous silica and largely crystalline hafnia", "design": {"dopant": "Nb", "codopant": "Be", "share": 50, "cations": 12}, "added_cations_1e14_per_cm2": {"Be": 5.44, "Nb": 5.44}, "method": "Learned potentials made this structure. NEP89 quenched the two films, and PET-MAD relaxed them, and then, with every mass set to 25 u, melted the middle of the stack at 5000 K, held it at 3200 K for 4.5 ps, cooled it to 1400 K in 9 ps and then to 100 K, and relaxed it. r²SCAN at 500 eV (PAW, Γ point, dipole correction) then relaxed it for up to 12 steps, towards 0.12 eV/Å. Atoms tagged 0 stayed where the potentials put them, and those tagged 2 moved as one body. The undoped stacks' and crystalline oxides' values were calculated beforehand in the DFT code, with the same PAW files. A threshold shift is the vacuum step of a blank, which is the same stack with a layer of HfO₂, less this stack's. The blank's layer has as many cations as this one. What HSE06 adds to the blank is taken from a blank with eight. No cell was tested for whether bonds still join the silica to the hafnia.", "check_against_measurements": "At this dose the method failed its check. With La, Al and Y, mean shifts from the blank were 0.37 V off, where predicting no shift gives 0.29, though the three came out in the measured order. From the stack with no layer, which wasn't the check's zero, they were 0.20 V off. The measured values were interpolated or scaled from other doses, and the other elements and quantities are unchecked at this one. No measured shift was compared for Be. No measured shift was compared for Nb.", "limits": "There is no silicon channel, gate metal or fixed charge, and the layer was put at the interface by hand. The potentials have no explicit long-range electrostatics. PET-MAD's energies favour large dipoles more than r²SCAN's do, so it probably exaggerates differences between layers. The slab's free faces can set its gap. The melt's height is fixed by an assumed volume for each oxide, which the added thickness mostly repeats.", "note": "This is one small glass. Its step scatters from glass to glass by 0.6 to 1.2 V, depending on the layer, so only the mean of many is a prediction. A state's shares are as the DFT code divides it among the atoms, and another division would give other shares.", "zero_of_the_shifts": "The blank only adds HfO₂ to HfO₂, which should shift nothing, yet its vacuum step lies 0.41 ± 0.05 V from that of the stack with no layer, for an unknown cause. So the zero of these shifts is unsure by about that much, and those from the blank were mostly more negative than the measured ones. This layer's mean shift is negative from the blank and positive from the stack with no layer, so the calculation doesn't show which way it moves a threshold.", "threshold_shift_of_all_cells_V": {"mean": -0.128, "standard_error": 0.07, "cells": 126, "mean_from_the_stack_with_no_layer": 0.292}, "r2SCAN": {"vacuum_step_hafnia_less_silica_eV": -1.387, "slab_gap_eV": 3.111, "highest_filled_state_shares": {"Si": 0.0, "O": 0.94, "Hf": 0.04, "Be": 0.01, "Nb": 0.01}, "lowest_empty_state_shares": {"Si": 0.0, "O": 0.31, "Hf": 0.06, "Be": 0.0, "Nb": 0.63}, "threshold_shift_V": -0.688, "largest_force_left_eV_per_angstrom": 0.923, "dopants": {"Be": {"effective_coordination_number": 3.35, "oxygen_bond_angstrom": 1.591, "share_of_its_oxygens_on_Si": 0.28, "share_of_its_oxygens_on_Hf": 0.5}, "Nb": {"effective_coordination_number": 4.36, "oxygen_bond_angstrom": 1.915, "share_of_its_oxygens_on_Si": 0.2, "share_of_its_oxygens_on_Hf": 0.6}}, "Si_O_Si_bridges": 41, "oxygens_on_one_Si": 14, "O_O_bonds": 0}, "structure_from_the_learned_potentials": {"cell_angstrom": [10.5, 10.5, 30.0], "elements": "Si Si Si O O Si O Si O O O O O Si O Si O Si O O O Si O O Si O O O O O Si Si Si O Si Si O Si O O O O Si O Si O O O O O Si Si O O O Si Si O O O Si O O Si O O O O O O O O Hf O O O Hf O O O O O O O O O O O Hf Hf O O O O Hf O Hf Hf Hf Hf Hf O O O O Hf O Hf O Hf Hf O O O O Hf O O Hf O Hf Hf Hf O O Hf Hf O Hf Hf O O O O Hf O O O O O O O O O Be O O O Be Nb O Be O O Nb O O O O O O O O O Nb Nb O O Be O O Be Nb O O Be Nb", "tags": "100000100111101010100010000011111100110000011010001111111110111101101000122212212212222111111221112121211212122211211122211221112212212111221221111111111111111111111111111111111", "positions_angstrom": [[4.815, 6.315, 12.103], [4.351, 6.326, 8.979], [2.448, 8.462, 8.13], [2.838, 4.144, 6.29], [7.627, 9.33, 5.432], [5.653, 1.527, 7.879], [2.909, 1.27, 10.412], [7.677, 0.293, 6.126], [6.146, 0.677, 6.56], [2.109, 4.072, 14.502], [4.593, 9.418, 16.531], [4.117, 6.232, 10.629], [6.267, 5.486, 12.061], [7.079, 5.138, 6.232], [9.807, 1.478, 12.148], [1.261, 4.443, 6.54], [0.033, 7.681, 13.158], [0.442, 7.311, 6.48], [4.188, 9.608, 11.015], [1.574, 8.473, 6.746], [0.241, 3.421, 5.738], [9.214, 2.897, 6.055], [8.42, 3.882, 11.573], [8.537, 1.519, 5.396], [8.112, 7.9, 6.062], [5.745, 7.101, 8.82], [7.882, 7.853, 7.683], [10.353, 6.924, 7.931], [0.092, 3.333, 10.344], [2.602, 8.24, 12.618], [0.316, 7.215, 9.492], [9.363, 7.986, 12.049], [7.815, 5.446, 11.504], [0.842, 5.863, 10.224], [7.291, 6.694, 8.672], [4.309, 4.074, 6.968], [5.163, 0.726, 9.168], [6.024, 9.492, 17.287], [3.362, 9.729, 8.478], [4.557, 2.524, 7.28], [8.149, 4.062, 5.67], [8.451, 0.153, 7.544], [8.473, 1.536, 8.413], [9.766, 7.927, 10.49], [3.837, 0.088, 9.806], [7.405, 5.312, 7.824], [1.473, 8.332, 9.405], [3.285, 7.091, 8.044], [7.002, 2.208, 8.482], [9.685, 7.836, 5.628], [4.0, 9.008, 12.51], [9.389, 2.568, 11.023], [7.894, 6.133, 10.048], [7.84, 2.824, 16.021], [10.29, 2.734, 14.383], [9.056, 0.347, 13.064], [2.988, 2.548, 11.462], [8.84, 1.482, 9.961], [8.984, 4.953, 14.332], [4.376, 4.826, 8.403], [1.398, 2.634, 14.104], [5.151, 7.829, 12.527], [1.766, 2.427, 12.536], [1.201, 4.336, 9.77], [0.984, 4.418, 8.159], [2.582, 3.819, 10.452], [4.371, 2.668, 12.276], [9.368, 2.627, 7.653], [9.804, 10.308, 14.386], [7.318, 6.586, 5.498], [1.026, 5.926, 5.902], [5.529, 4.662, 6.042], [1.572, 9.748, 20.596], [3.791, 6.387, 22.782], [6.278, 1.141, 24.541], [3.791, 9.887, 22.784], [9.303, 1.006, 19.183], [6.321, 6.388, 22.584], [1.074, 6.383, 22.605], [10.335, 6.032, 16.582], [6.277, 4.639, 24.538], [3.479, 1.134, 24.602], [2.416, 7.976, 20.839], [8.718, 8.135, 24.604], [1.033, 4.634, 24.561], [6.278, 8.144, 24.534], [9.048, 2.88, 22.79], [5.18, 2.895, 19.008], [6.842, 9.742, 20.508], [3.79, 0.591, 15.37], [8.617, 7.768, 15.139], [7.612, 4.644, 20.354], [9.92, 6.605, 19.091], [6.32, 9.894, 22.58], [2.33, 6.385, 24.185], [10.342, 8.22, 20.953], [1.168, 6.54, 20.439], [8.876, 9.678, 16.008], [10.165, 1.132, 23.085], [9.12, 4.68, 19.104], [7.571, 9.886, 24.169], [1.6, 6.727, 14.724], [1.075, 9.886, 22.604], [5.23, 1.097, 20.897], [10.422, 4.664, 20.894], [2.33, 2.883, 24.184], [0.611, 10.298, 18.975], [10.162, 4.632, 23.087], [5.3, 8.076, 20.932], [7.571, 6.385, 24.171], [2.33, 9.885, 24.185], [9.047, 9.883, 22.788], [3.912, 6.956, 16.379], [4.405, 1.316, 17.26], [6.322, 2.884, 22.582], [1.224, 2.872, 20.422], [2.368, 4.927, 20.04], [10.251, 2.98, 18.975], [7.57, 2.882, 24.171], [3.478, 8.135, 24.601], [4.909, 4.637, 23.065], [3.736, 4.406, 18.659], [6.067, 2.481, 17.037], [1.075, 2.879, 22.602], [3.793, 2.886, 22.786], [6.61, 2.787, 20.45], [3.947, 1.069, 19.305], [7.662, 7.48, 20.319], [4.908, 8.139, 23.063], [4.91, 1.137, 23.065], [1.955, 9.631, 16.553], [1.034, 8.136, 24.562], [8.717, 4.632, 24.602], [10.159, 8.593, 17.12], [10.164, 8.135, 23.087], [2.665, 2.677, 18.934], [5.826, 10.093, 18.803], [10.427, 1.27, 20.935], [1.034, 1.136, 24.562], [8.72, 1.131, 24.603], [2.506, 1.055, 20.76], [9.048, 6.384, 22.792], [3.477, 4.636, 24.6], [2.662, 4.801, 16.974], [0.101, 7.173, 17.687], [3.236, 9.624, 18.968], [2.102, 1.502, 14.999], [4.165, 10.071, 13.7], [5.956, 5.101, 13.86], [6.255, 6.103, 16.911], [7.031, 10.476, 16.494], [9.128, 8.045, 19.902], [8.493, 6.636, 12.383], [7.845, 1.297, 13.625], [9.858, 6.476, 14.889], [1.708, 7.304, 18.267], [6.39, 5.949, 15.111], [8.698, 9.457, 12.255], [5.167, 4.681, 20.973], [9.73, 0.555, 17.168], [6.625, 7.99, 17.315], [4.324, 5.544, 13.521], [5.111, 2.013, 14.961], [8.565, 9.544, 19.462], [2.976, 8.455, 17.464], [6.11, 6.402, 20.506], [7.768, 5.377, 17.638], [7.754, 1.087, 20.692], [1.544, 7.67, 13.418], [5.177, 6.102, 18.816], [7.62, 2.442, 18.589], [0.433, 9.962, 17.487], [8.347, 3.062, 14.342], [6.538, 3.657, 13.746], [5.241, 4.314, 16.891], [5.287, 2.655, 13.529], [2.974, 5.55, 15.316]]}, "structure_after_r2SCAN": {"cell_angstrom": [10.5, 10.5, 30.0], "elements": "Si Si Si O O Si O Si O O O O O Si O Si O Si O O O Si O O Si O O O O O Si Si Si O Si Si O Si O O O O Si O Si O O O O O Si Si O O O Si Si O O O Si O O Si O O O O O O O O Hf O O O Hf O O O O O O O O O O O Hf Hf O O O O Hf O Hf Hf Hf Hf Hf O O O O Hf O Hf O Hf Hf O O O O Hf O O Hf O Hf Hf Hf O O Hf Hf O Hf Hf O O O O Hf O O O O O O O O O Be O O O Be Nb O Be O O Nb O O O O O O O O O Nb Nb O O Be O O Be Nb O O Be Nb", "tags": "100000100111101010100010000011111100110000011010001111111110111101101000122212212212222111111221112121211212122211211122211221112212212111221221111111111111111111111111111111111", "positions_angstrom": [[4.776, 6.294, 12.046], [4.351, 6.326, 8.979], [2.448, 8.462, 8.13], [2.838, 4.144, 6.29], [7.627, 9.33, 5.432], [5.653, 1.527, 7.879], [2.788, 1.252, 10.331], [7.677, 0.293, 6.126], [6.146, 0.677, 6.56], [2.094, 3.823, 14.659], [4.324, 9.419, 16.349], [4.056, 6.235, 10.592], [6.27, 5.502, 11.994], [7.079, 5.138, 6.232], [9.814, 1.371, 12.126], [1.261, 4.443, 6.54], [0.015, 7.796, 13.108], [0.442, 7.311, 6.48], [4.135, 9.606, 10.967], [1.574, 8.473, 6.746], [0.241, 3.421, 5.738], [9.214, 2.897, 6.055], [8.402, 3.849, 11.618], [8.537, 1.519, 5.396], [8.112, 7.9, 6.062], [5.745, 7.101, 8.82], [7.882, 7.853, 7.683], [10.353, 6.924, 7.931], [0.042, 3.334, 10.343], [2.588, 8.193, 12.624], [0.298, 7.228, 9.485], [9.329, 8.025, 12.0], [7.824, 5.429, 11.482], [0.768, 5.866, 10.236], [7.291, 6.694, 8.672], [4.309, 4.074, 6.968], [5.134, 0.768, 9.185], [5.736, 9.658, 17.073], [3.362, 9.729, 8.478], [4.557, 2.524, 7.28], [8.149, 4.062, 5.67], [8.451, 0.153, 7.544], [8.473, 1.536, 8.413], [9.738, 7.97, 10.445], [3.798, 0.11, 9.78], [7.405, 5.312, 7.824], [1.479, 8.316, 9.408], [3.285, 7.091, 8.044], [7.002, 2.208, 8.482], [9.685, 7.836, 5.628], [3.978, 8.959, 12.44], [9.379, 2.524, 11.05], [7.924, 6.124, 10.033], [7.571, 2.77, 15.928], [10.133, 2.799, 14.243], [8.828, 0.347, 12.959], [2.894, 2.563, 11.331], [8.824, 1.47, 9.959], [8.686, 4.924, 14.274], [4.376, 4.826, 8.403], [1.229, 2.57, 13.988], [5.15, 7.81, 12.445], [1.683, 2.546, 12.428], [1.13, 4.35, 9.757], [0.984, 4.418, 8.159], [2.539, 3.84, 10.351], [4.316, 2.647, 12.047], [9.368, 2.627, 7.653], [9.301, 10.325, 14.382], [7.318, 6.586, 5.498], [1.026, 5.926, 5.902], [5.529, 4.662, 6.042], [1.291, 9.768, 20.309], [3.481, 6.432, 22.489], [5.968, 1.186, 24.248], [3.481, 9.932, 22.491], [9.074, 1.111, 18.927], [6.01, 6.432, 22.292], [0.763, 6.428, 22.313], [10.101, 6.026, 16.389], [5.967, 4.683, 24.246], [3.169, 1.178, 24.309], [2.125, 7.989, 20.578], [8.408, 8.18, 24.312], [0.723, 4.679, 24.269], [5.968, 8.188, 24.242], [8.738, 2.925, 22.497], [5.14, 2.962, 18.54], [6.638, 9.699, 20.241], [3.444, 0.471, 15.174], [8.48, 7.736, 14.926], [7.295, 4.842, 20.172], [9.601, 6.655, 18.846], [6.01, 9.939, 22.288], [2.02, 6.429, 23.892], [10.062, 8.289, 20.658], [0.851, 6.573, 20.169], [8.426, 9.565, 15.981], [9.855, 1.177, 22.792], [8.849, 4.598, 18.873], [7.261, 9.93, 23.876], [1.524, 6.511, 14.585], [0.765, 9.93, 22.311], [4.918, 1.306, 20.622], [10.079, 4.664, 20.618], [2.019, 2.928, 23.892], [0.411, 10.402, 18.672], [9.852, 4.677, 22.794], [5.068, 8.112, 20.657], [7.261, 6.43, 23.879], [2.02, 9.929, 23.893], [8.737, 9.928, 22.495], [3.82, 6.982, 16.252], [4.021, 1.344, 16.98], [6.012, 2.928, 22.289], [1.023, 2.914, 20.161], [2.082, 4.932, 19.956], [10.247, 3.03, 18.642], [7.26, 2.926, 23.878], [3.168, 8.179, 24.308], [4.599, 4.682, 22.773], [3.6, 4.513, 18.718], [5.559, 2.596, 16.456], [0.765, 2.923, 22.31], [3.483, 2.93, 22.493], [6.392, 2.849, 20.179], [3.706, 1.078, 19.051], [7.425, 7.603, 20.08], [4.598, 8.183, 22.77], [4.6, 1.182, 22.772], [1.711, 9.498, 16.253], [0.724, 8.181, 24.269], [8.407, 4.676, 24.31], [9.879, 8.592, 16.955], [9.854, 8.18, 22.794], [2.597, 2.779, 18.801], [5.514, 10.106, 18.617], [10.14, 1.32, 20.676], [0.724, 1.181, 24.269], [8.41, 1.176, 24.311], [2.236, 1.065, 20.478], [8.738, 6.429, 22.5], [3.167, 4.681, 24.307], [2.326, 4.988, 17.091], [-0.185, 7.176, 17.482], [2.958, 9.636, 18.734], [1.715, 1.21, 14.703], [4.176, 10.062, 13.587], [5.812, 5.09, 13.725], [5.965, 6.279, 16.612], [6.636, 10.771, 16.343], [8.892, 8.086, 19.569], [8.588, 6.583, 12.351], [7.633, 1.42, 13.281], [9.698, 6.447, 14.678], [1.421, 7.317, 18.08], [6.283, 6.063, 14.874], [8.55, 9.44, 12.144], [4.793, 4.689, 20.591], [9.372, 0.527, 16.953], [6.576, 8.278, 16.901], [4.252, 5.475, 13.372], [4.696, 2.022, 14.715], [8.329, 9.593, 19.125], [2.722, 8.421, 17.277], [5.939, 6.437, 20.232], [7.362, 5.446, 17.437], [7.434, 1.075, 20.369], [1.526, 7.553, 13.398], [4.969, 6.221, 18.555], [7.792, 2.802, 18.667], [0.105, 9.976, 17.236], [8.176, 3.064, 14.251], [6.323, 3.631, 13.718], [4.74, 4.493, 16.337], [5.122, 2.656, 13.318], [2.869, 5.36, 15.424]]}, "run_times": ["melt and quench of 2 cells with the learned potential PET-MAD, 64 runs (177 atoms): 2,100 to 5,420 s each on 4 vCPUs (AMD EPYC, Intel Xeon).", "r²SCAN relaxation, 127 runs (177 atoms): 115 to 738 s each on 16 vCPUs (AMD EPYC, Intel Xeon).", "HSE06 single point, 4 runs (177 atoms): 435 to 541 s each on 16 vCPUs (AMD EPYC)."]}